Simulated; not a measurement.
{"formula": "NaAlGe", "space_group": "P4/nmm", "property": "sound speeds, the Debye temperature, and rough estimates of the thermal conductivity", "method": {"name": "Christoffel's equation for sound, starting from the crystal as relaxed in PBE", "program": "dft", "run_in": "PBE", "by_quantity": ["Debye temperature, longitudinal speed of sound, transverse speed of sound: PBE, from the elastic constants"], "in_general": "The elastic constants, from strained cells in the ground state's own method, give the speeds and the Debye temperature. Cahill's model gives the conductivity of a glass, and Slack's formula a rough one for the crystal, with no scattering calculated and the anharmonicity guessed from Poisson's ratio. In our test on 51 measured crystals, with r²SCAN's elastic constants, Slack's was typically off by a factor of 2.6, either way. The ground state's own program gives the stresses. Our own scripts fit the elastic constants to them, and apply the published formulas."}, "values": {"longitudinal_sound_speed_of_a_polycrystal_in_km/s": 4.53, "shear_sound_speed_of_a_polycrystal_in_km/s": 2.57, "Debye_mean_of_the_sound_speeds_in_km/s": 2.84, "highest_sound_speed_in_any_direction_in_km/s": 4.96, "lowest_sound_speed_in_any_direction_in_km/s": 2.25, "acoustic_impedance_of_a_polycrystal_in_MRayl": 14.1, "Debye_temperature_from_the_elastic_constants_in_K": 304, "least_lattice_thermal_conductivity_at_300_K_by_Cahill's_model_in_W/(m_K)": 0.65, "lattice_thermal_conductivity_at_300_K_by_Slack's_formula_in_W/(m_K)": null}, "structure": {"origin_choice": 2, "cell": {"a": 4.185, "c": 7.436}, "sites": [["Na", "2c", 0.25, 0.25, 0.361], ["Al", "2a", 0.75, 0.25, 0], ["Ge", "2c", 0.25, 0.25, 0.7852]], "relaxed_in": "PBE", "starting_structure": "a measured one from the Crystallography Open Database"}, "notes_on_the_results": {"notes": ["Sound, from the elastic constants by the DFT code's PBE: in a polycrystal 4.53 km/s lengthwise and 2.57 in shear, from a bulk modulus of 36.6 GPa, a shear modulus of 20.6 GPa and a density of 3.13 g/cm³. Its acoustic impedance is 14.1 MRayl.", "The three waves' speeds in km/s are 4.96, 2.49 and 2.25 along a; 4.33, 2.49 and 2.49 along c. Over all directions they range from 2.25 to 4.96.", "Debye temperature: 304 K, from a mean speed of 2.84 km/s, which is over the single crystal's directions and weights the slowest waves most.", "Cahill's model gives 0.65 W/(m K) at 300 K for the conductivity that its lattice would have as a glass, which is roughly the least that it could have.", "In PBE it is a metal, whose electrons carry and scatter heat, so Slack's estimate is left out."]}, "run_times": {"this_calculation": ["PBE relaxation in a fixed cell for the elastic constants, 4 runs (6 atoms, 2,304 k-points): from 16 s (4 steps) to 49 s (5 steps) on 16 vCPUs (AMD EPYC), summing to 1.7 min."]}}